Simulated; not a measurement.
{"formula": "C12H15N3S", "space_group": "P-1", "property": "refractive index and optical absorption", "method": {"name": "r²SCAN+rVV10 by independent particles, moved to HSE06's gap, without excitons, local fields, phonons or spin–orbit coupling", "program": "dft", "known_error": "In our tests on three crystals of molecules or rare-gas atoms the refractive index was 6 to 9% too high, partly because their relaxed cells are denser than the measured ones."}, "notes": ["Local fields, which are strong in a molecule or a molecular ion, would lower the index most along its bonds, and can halve the birefringence.", "The onsets rest on HSE06's gap, which is too narrow in such crystals, and leave out excitons, which lower a real edge and so take back much of that error, or reverse it. In our two tests, that gap lay 0.3 and 0.4 eV above the measured edge of absorption.", "Coordinates of k are in the reciprocal axes of the conventional cell.", "The remaining notes are on the crystal's structure and ground state.", "In a crystal of molecules, the gap in r²SCAN+rVV10 was typically 35 to 45% narrower than by G₀W₀ in our tests."], "structure": {"cell": {"a": 7.176, "b": 7.394, "c": 11.423, "alpha": 93.29, "beta": 105.34, "gamma": 102.77}, "sites": [["C", "2i", 0.0155, 0.272, 0.4683], ["C", "2i", 0.0639, 0.2215, 0.5858], ["C", "2i", 0.0829, 0.8254, 0.3547], ["C", "2i", 0.1312, 0.2527, 0.0164], ["C", "2i", 0.1802, 0.7253, 0.5897], ["C", "2i", 0.1824, 0.225, 0.1526], ["C", "2i", 0.2353, 0.4525, 0.0136], ["C", "2i", 0.2405, 0.4223, 0.2226], ["C", "2i", 0.279, 0.8238, 0.4134], ["C", "2i", 0.3106, 0.7835, 0.8127], ["C", "2i", 0.3278, 0.7736, 0.5311], ["C", "2i", 0.3285, 0.5524, 0.141], ["H", "2i", 0.0297, 0.7668, 0.0231], ["H", "2i", 0.0436, 0.8642, 0.2629], ["H", "2i", 0.0574, 0.1348, 0.175], ["H", "2i", 0.1281, 0.3084, 0.4208], ["H", "2i", 0.1087, 0.4622, 0.2347], ["H", "2i", 0.1691, 0.5311, 0.7174], ["H", "2i", 0.1782, 0.1559, 0.9608], ["H", "2i", 0.215, 0.2137, 0.6305], ["H", "2i", 0.3, 0.6911, 0.1501], ["H", "2i", 0.3069, 0.1586, 0.1755], ["H", "2i", 0.3448, 0.4342, 0.3133], ["H", "2i", 0.3941, 0.8624, 0.3676], ["H", "2i", 0.3973, 0.791, 0.9979], ["H", "2i", 0.4801, 0.773, 0.5783], ["H", "2i", 0.491, 0.5746, 0.1626], ["N", "2i", 0.2267, 0.6665, 0.7083], ["N", "2i", 0.2351, 0.5182, 0.9122], ["N", "2i", 0.3257, 0.7042, 0.9176], ["S", "2i", 0.3935, 0.0162, 0.8165]], "relaxed_in": "r²SCAN+rVV10", "starting_structure": "a measured one from the Crystallography Open Database"}, "values": {"refractive_index_at_long_wavelengths": 1.79, "electronic_permittivity": 3.2, "refractive_index_at_589_nm": 1.84, "refractive_index_at_589_nm_by_polarisation": {"at 39° from a": 1.7, "at 53° from a": 1.8, "at 35° from c": 2.0}, "birefringence_at_long_wavelengths": 0.26, "birefringence_at_589_nm": 0.303, "abbe_number": 21, "onset_of_direct_absorption_at_1_per_μm_eV": 4.06, "onset_above_band_gap_eV": 0.22, "onset_of_direct_absorption_at_10_per_μm_eV": 4.4, "direct_absorption_at_589_nm_per_μm": 0, "efficiency_of_an_ideal_solar_cell_0.5_μm_thick_by_direct_absorption_percent": 0.0}, "ground_state": {"method": "r²SCAN+rVV10", "program": "dft", "energy_above_hull_meV_per_atom": 185, "magnetic_order": "none"}, "notes_on_the_results": {"notes": ["Every transition is moved up by 0.87 eV, which makes the least direct gap 3.87 eV, as in HSE06. The band gap in HSE06 is 3.83 eV, and without phonons nothing is absorbed between the two.", "The transition across r²SCAN+rVV10's least direct gap, at the zone-boundary point k = (0, 0.5, 0), is forbidden or nearly so: its Kane energy 2|p|²/m is under 0.01 eV. The first transition at that point whose mean Kane energy is 1 eV or more lies 0.22 eV higher.", "Some polarisation reaches 1 per μm at 4.04 eV, and at 4.48 eV all of them do, a spread of 0.44 eV. The first polarisation lies at 33° from b and the last at 23° from a, 89° apart.", "Up to 11 eV, the mean ε₂, smoothed by 0.1 eV, has peaks of 3.1 at 4.7 eV, 3.5 at 6.4 eV and 1.6 at 8.8 eV."]}, "run_times": {"this_property": ["HSE06 single point with band energies (62 atoms, 18 k-points, bands at 6 k-points): 23 s on 32 vCPUs (AMD EPYC).", "r²SCAN+rVV10 single point with independent-particle optics (62 atoms, 40 k-points, 20-point k-mesh for the optics, 226 bands, k·p interpolation between the k-points): 35 s on 16 vCPUs (AMD EPYC).", "r²SCAN+rVV10 single point with independent-particle optics (62 atoms, 40 k-points, 1 k-point for the optics, 85 empty bands): 49 s on 16 vCPUs (Intel Xeon).", "Together these used 35 vCPU-minutes."]}}